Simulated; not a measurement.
{"formula": "Cs4Ag3CuF12", "space_group": "Im-3m", "property": "magnetic ground state among collinear orders", "method": {"name": "r²SCAN+U (U = 3 eV on Cu)", "program": "dft", "known_error": "It can choose the wrong order, or give one to a crystal that really has none, and on three antiferromagnets of divalent Cu in our tests, r²SCAN with a U made the strongest coupling 1.3 to 1.9 times the measured one. Its competing phases and elements may have used any of our builds. Put on one zero, their energies agreed within 0.13 meV per atom in nine of ten, but about one magnetic run in fifty ended in another state."}, "notes": ["The moments are spins alone, and a site's is that within a sphere whose radius is about 0.4 of its atom's shortest bond.", "A label such as F2 counts that element's sites, in the structure's order."], "caution": "Some of these results are doubtful; see the notes after them.", "values": {"magnetic_order": "antiferromagnetic", "kind_of_order_is_decided_in_this_method": true, "net_moment_μB_per_formula_unit": 0.0, "site_moments_μB": {"Ag": [0.08, -0.08], "Cu": [1.13, -1.13], "F2": [0.11, -0.11]}, "list_of_orders": [{"order": "the ground state's order (spins opposed in all of the Cu–Cu pairs at 7.60 Å)", "energy_meV_per_magnetic_atom": -19.0}, {"order": "parallel spins", "energy_meV_per_magnetic_atom": 0}, {"order": "spins opposed in half of the Cu–Cu pairs at 7.60 Å", "energy_meV_per_magnetic_atom": 4.3}, {"order": "no moments", "energy_meV_per_magnetic_atom": 934}]}, "structure": {"cell": {"a": 8.774}, "sites": [["Cs", "8c", 0.25, 0.25, 0.25], ["Ag", "6b", 0, 0.5, 0.5], ["Cu", "2a", 0, 0, 0], ["F", "12d", 0.25, 0, 0.5], ["F", "12e", 0.2192, 0, 0]], "relaxed_in": "r²SCAN+U (U = 3 eV on Cu)", "starting_structure": "a calculated one from the Alexandria database"}, "ground_state": {"method": "r²SCAN+U", "program": "dft", "energy_above_hull_meV_per_atom": 8}, "notes_on_the_results": {"notes": ["By their coarse meshes of k-points, the list's energies can be several meV off.", "Spins are opposed in all of the Cu–Cu pairs at 7.60 Å and in none at 8.77 Å. The spins form alternating (100) layers, 4.4 Å apart. With its spins parallel, the net moment is 1.81 μB per formula unit, which counts the spin outside the spheres too.", "This is the lowest state found from 18 collinear starts. The list's distances and energies, per Cu, are from rougher runs with fewer k-points, on the structure relaxed from parallel spins. With the full k-points, and relaxed only where that promised a gain, this state lies 9.6 meV per Cu below parallel spins. Relaxing this order promised next to no gain, so its structure is the one to which the parallel start relaxed.", "The electrons with a U may settle in several states, and this is the lowest that a search found in this cell.", "The crystal comes out as a metal with its U, which suits insulators: a U favours moments, and an order of charges or orbitals that would open a gap can be missed."]}}